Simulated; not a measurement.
{"formula": "BaCuF4", "space_group": "Cmc2_1", "property": "surface energy and band edges", "of": {"face": "(0 1 0)", "termination": "F, with F at 0.32 Å and Ba at 0.90 Å beneath it as cut"}, "method": {"name": "r²SCAN on a slab, with HSE06 for the band edges that are marked so", "program": "dft", "known_error": "Magnets with a gap are untested, and on ten faces of other crystals ionisation energies were on average 0.8 eV too low in r²SCAN and 0.4 eV off in HSE06, and up to 1.7 and 1.1 too low."}, "notes": ["The slab was started in the crystal's magnetic order, and no other was tried at the face.", "The moments are sizes, for each element's outermost atoms, however deep those lie. Each is within a sphere whose radius is about 0.4 of its atom's shortest bond, so a change in that bond at the face changes the value by that alone.", "The cut breaks 16.1 Ba–F (2.66 to 2.97 Å) bonds per nm², for the two new faces together.", "The slab's atoms weren't shaken in DFT, so any distortion that orders the orbitals at the face may have been missed. In our tests with a U on six faces whose ions have a choice of orbitals, shaking lowered two surface energies, by 12 and 23%.", "The slab is bare and stoichiometric. A learned potential (PET-OMat) chose its cut and starting positions, from which r²SCAN relaxed it, with its middle held. A reconstruction may have been missed.", "The remaining notes are on the crystal's structure and ground state.", "r²SCAN can choose the wrong magnetic order, or give one to a crystal that really has none."], "caution": "The crystal's structure or ground state is in some doubt; see the notes after the results.", "structure": {"cell": {"a": 4.536, "b": 13.861, "c": 5.481}, "sites": [["Ba", "4a", 0, 0.1339, 0], ["Cu", "4a", 0, 0.4057, 0.0227], ["F", "4a", 0, 0.0717, 0.5181], ["F", "4a", 0, 0.3009, 0.2407], ["F", "4a", 0, 0.3238, 0.7494], ["F", "4a", 0, 0.4817, 0.3193]], "relaxed_in": "r²SCAN", "starting_structure": "a measured one from the Crystallography Open Database", "slab": {"atoms": 72, "thickness_A": 20.8, "surface_cell": {"a": 5.48, "b": 9.07, "gamma": 90.0}}}, "values": {"surface_energy_J_per_m2": 0.37, "ionisation_energy_eV": 6.15, "electron_affinity_eV": 4.95, "ionisation_energy_hse06_eV": 8.07, "electron_affinity_hse06_eV": 3.62, "gap_at_face_eV": 1.2, "tensile_surface_stress_averaged_over_directions_N_per_m": 0.6, "outer_atoms_move_out_from_slab_middle_A": {"F": -0.01}, "moment_within_spheres_of_topmost_atoms_μB": {"Cu": 0.73}, "their_moment_within_spheres_in_the_crystal_μB": {"Cu": 0.74}}, "ground_state": {"method": "r²SCAN", "program": "dft", "energy_above_hull_meV_per_atom": 0, "magnetic_order": "antiferromagnetic"}, "notes_on_the_results": {"notes": ["The remaining notes are on the crystal's structure and ground state.", "Learned potentials relaxed some other structures of this formula and put them higher, and DFT didn't calculate them, so one may still be lower.", "Without a U, the gap in r²SCAN of a compound with moments on an open d shell can be several times too narrow."]}, "run_times": {"this_property": ["The learned potential PET-OMat, first guess at the structure, which DFT may not use (24 atoms): 12 s on 4 vCPUs (Intel Xeon).", "The learned potential PET-OMat, screening and relaxations of candidate slabs, 5 runs: from 94 s (at most 200 atoms, 1 face) to 7.7 min (at most 96 atoms, 11 faces) on 16 vCPUs (AMD EPYC), summing to 16 min.", "r²SCAN relaxation in a fixed cell, 8 runs (spin-polarised, cell with vacuum): from 38 s (48 atoms, 6 k-points, 5 steps) to 5.6 min (72 atoms, 16 k-points, 7 steps) on 16 vCPUs (AMD EPYC), summing to 20 min.", "r²SCAN single point, 20 runs (spin-polarised): from 14 s (24 atoms, 45 k-points) to 10 min (72 atoms, 48 k-points, cell with vacuum) on 16 vCPUs (AMD EPYC), summing to 56 min.", "r²SCAN single point (120 atoms, 36 k-points, spin-polarised, cell with vacuum): 8.5 min on 32 vCPUs (AMD EPYC).", "r²SCAN single point with band energies, 3 runs (72 atoms, spin-polarised, cell with vacuum): from 2.7 min (12 k-points, bands at 18 k-points) to 6.7 min (24 k-points, bands at 29 k-points) on 16 vCPUs (AMD EPYC), summing to 14 min.", "r²SCAN single point with band energies (24 atoms, 24 k-points, bands at 1 k-point, spin-polarised): 33 s on 4 vCPUs (AMD EPYC).", "HSE06 single point with band energies (24 atoms, 24 k-points, bands at 3 k-points, spin-polarised): 2.1 min on 16 vCPUs (AMD EPYC).", "HSE06 single point, 2 runs (48 atoms, spin-polarised, cell with vacuum): 44 min (6 k-points) and 71 min (9 k-points) on 16 vCPUs (AMD EPYC).", "Together these used 64 vCPU-hours.", "These runs were for 6 cuts of its faces together."]}}